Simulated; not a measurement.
{"formula": "Tl2TeI6", "space_group": "P2_1/c", "property": "an insulator's band gap by Slater's half-occupation idea, a semilocal stand-in for GW", "method": {"name": "the DFT-1/2 method, starting from the crystal as relaxed in r²SCAN+rVV10", "program": "VASP 6.6.1; Quantum ESPRESSO 7.5 for the free atoms' tabulated potentials", "run_in": "PBEsol-1/2", "in_general": "Ferreira, Marques and Teles's method (2008) adds to PBEsol the change in an atom's potential on losing half an electron, cut off to give the widest gap. It is self-consistent, without spin–orbit coupling. Against Tran and Blaha's measured gaps (2017), ours average 0.3 eV too wide for 32 semiconductors (at worst 1.0), and too narrow for five wide-gap oxides (0.5), seven wide-gap halides (1.0), and copper(I) oxide and halides (0.9). Quantum ESPRESSO's atomic code gives that change in the potential, and VASP the levels. Our own scripts trim the change, add it to the PAW data, choose the shells and radii, and find the band edges.", "caveats": ["Its base functional and its rule for d shells were kept here partly because the alternatives overshot measured gaps further, and this crystal may have been among those compared."]}, "structure": {"cell": {"a": 7.682, "b": 8.34, "c": 13.541, "beta": 123.75}, "sites": [["Tl", "4e", 0.2903, 0.096, 0.753], ["Te", "2a", 0, 0, 0], ["I", "4e", 0.1619, 0.0061, 0.2553], ["I", "4e", 0.2266, 0.6947, 0.0394], ["I", "4e", 0.3616, 0.1917, 0.0443]], "relaxed_in": "r²SCAN+rVV10", "starting_structure": "a measured one from the Crystallography Open Database"}, "values": {"band_gap_in_PBEsol-1/2_in_eV": 2.25, "excess_of_the_least_direct_gap_over_the_band_gap_in_PBEsol-1/2_in_eV": 0.06}, "notes_on_the_results": {"notes": ["Band gap in PBEsol-1/2, by VASP, on the structure that r²SCAN+rVV10 gave: 2.25 eV, indirect, from a point near k = (0.06, 0.21, −0.28) to the zone-boundary point k = (0.5, 0, 0). The least direct gap is 2.30 eV, at the zone-boundary point k = (0.5, 0, 0). Here k is in the reciprocal axes of the conventional cell.", "In plain PBEsol, the valence top's projection on the atoms' orbitals is 82% I p and 15% Tl s. Tl 6s held at least a quarter of the top at a later stage, once another shell had been corrected. Half an electron was taken from each of I 5p and Tl 6s.", "The radii were scanned on a coarser k-mesh, where plain PBEsol gives a gap of 1.45 eV. Each shell was scanned with the other kept shells corrected. With I 5p's potential cut off at 1.72, 2.01 and 2.36 Å, the gap is 2.10, 2.24 and 2.18 eV, against 1.56 without it, so 2.08 Å was taken, at the peak of a curve through those. With Tl 6s's potential cut off at 1.65, 1.93 and 2.26 Å, the gap is 2.23, 2.25 and 2.24 eV, against 1.93 without it, so 1.97 Å was taken, at the peak of a curve through those.", "With the correction, the projection is 86% I p at the valence top, and 52% Te p and 39% I p at the conduction bottom.", "Band gap in r²SCAN+rVV10 itself, by our DFT code in the ground state: 1.67 eV, indirect, from a point near k = (0.08, 0.19, −0.26) to the zone-boundary point k = (0.5, 0, 0)."]}, "run_times": {"this_calculation": ["VASP, PBEsol-1/2 ground state and band-edge search, with the coarser runs that choose the correction (18 atoms, 18 k-points): 21 min on 16 vCPUs (AMD EPYC)."]}}